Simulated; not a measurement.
{"formula": "BaZnO2", "space_group": "P3_121", "property": "pair of antisites", "of": {"defect": "Ba and Zn on each other's sites", "ends_as": "another defect, in which an exchanged atom lies far from the site that it was given", "charge": 0}, "method": {"name": "r²SCAN supercell, relaxed in a fixed cell", "program": "dft", "known_error": "It wasn't checked against measurement; in seven tests a larger cell changed it by up to 0.34 eV, and may change it by more where the two atoms aren't neighbours or leave their sites."}, "notes": ["Two nearby atoms of unlike elements, from among Ba and Zn, were exchanged in a supercell of 72 atoms that repeats every 10.2 Å, and all atoms were relaxed in the fixed cell.", "Only the neutral defect was calculated, though in a crystal with a gap a charged one may cost less.", "The remaining notes are on the crystal's structure and ground state.", "The gap in r²SCAN is typically 20 to 30% too narrow, by our tests."], "caution": "Some of these results are doubtful; see the notes after them.", "structure": {"cell": {"a": 5.881, "c": 6.729}, "sites": [["Ba", "3a", 0.346, 0, "1/3"], ["Zn", "3b", 0.4162, 0, "5/6"], ["O", "6c", 0.1272, 0.7036, 0.9593]], "relaxed_in": "r²SCAN", "starting_structure": "a measured one from the Crystallography Open Database"}, "values": {"energy_to_exchange_two_nearby_atoms_eV": 3.03}, "ground_state": {"method": "r²SCAN", "program": "dft", "energy_above_hull_meV_per_atom": 0, "magnetic_order": "none"}, "notes_on_the_results": {"notes": ["The cheapest pair is Ba–Zn (3.39 Å), whose exchange takes 3.03 eV.", "The exchanged Ba ends 1.8 Å from the site that it was given, so the energy is that of what the swap turns into, and not of a plain pair of antisites. The distances that shorten by 0.4 Å or more, to under 3.6 Å, are 1 Ba–Ba from 4.05 to 3.52 Å, 1 Ba–O from 4.24 to 2.72 Å, 1 Ba–Zn from 4.80 to 3.27 Å, 2 Ba–O from 3.27 to 2.84 Å, 2 Ba–Zn from 4.02 to 3.56 Å, 2 O–Zn from 2.70 to 2.01 Å and 15 more, which may include new bonds. Besides, 1 Zn, 1 Ba and 2 O move by 0.7 to 1.8 Å.", "The crystal's gap in r²SCAN is 2.85 eV, and the swap leaves no level deep in it, and no free electrons or holes.", "A learned potential (PET-OMat) gave DFT its first guesses, and found no other low minimum by pushing the atoms around this pair, leaving aside any in which it goes back. Also relaxed: Ba–Zn (3.55 Å), 0.32 eV higher; Ba–Zn (3.19 Å), 0.49 eV higher."]}, "run_times": {"this_property": ["The learned potential PET-OMat, relaxations of a supercell with an antisite pair (72 atoms, 3 defect positions): 69 s on 16 vCPUs (AMD EPYC).", "r²SCAN relaxation in a fixed cell, 4 runs (72 atoms, 2×2×2 k-mesh): from 2.3 min (6 steps) to 6.6 min (14 steps) on 16 vCPUs (AMD EPYC), summing to 14 min.", "r²SCAN single point, 7 runs (72 atoms): from 58 s (18 k-points) to 2.4 min (2×2×2 k-mesh, spin-polarised) on 16 vCPUs, summing to 13 min.", "r²SCAN single point, 2 runs (12 atoms): 12 s (48 k-points) and 17 s (108 k-points) on 4 vCPUs (Intel Xeon).", "Together these used 7.5 vCPU-hours.", "Its runs, timed or not, include those on the perfect crystal."]}}